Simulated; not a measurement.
{"formula": "V2NiPd8", "space_group": "C2/m", "property": "Bader charges", "method": {"name": "r²SCAN, with Bader's analysis of the density", "program": "our DFT code", "known_error": "In our tests on over 100 crystals, our DFT code's and VASP's mean charges of an element differed by 0.01 e in the median, and by about 0.3 e at most, in perchlorates, where our DFT code's match a calculation with all the electrons."}, "notes": ["Sites are numbered by element in the order of the structure's list, and are given only where an element's atoms differ by 0.05 e or more.", "A Bader charge is not an oxidation state: in a salt it's usually smaller, and in an alloy it also counts how the atoms share the space.", "Our own script averages the atoms' charges, and gives any maximum of the density on a bond between two like atoms of a non-metal or metalloid to those atoms.", "Electrons between the atoms, as in an electride, count as an atom's unless the density has a maximum there.", "The remaining notes are on the crystal's structure and ground state.", "r²SCAN can give a metal moments that are too large, or that the real one lacks, and can choose the wrong order."], "values": {"mean_charges_e": {"V": 1.22, "Ni": 0.34, "Pd": -0.35}, "charges_of_unlike_sites_e": {"Pd1": -0.4, "Pd2": -0.35, "Pd3": -0.41, "Pd4": -0.23}, "mean_basin_volumes_Å3": {"V": 10.0, "Ni": 11.6, "Pd": 15.8}}, "structure": {"cell": {"a": 13.768, "b": 3.91, "c": 6.102, "beta": 105.75}, "sites": [["V", "4i", 0.2759, 0, 0.3551], ["Ni", "2a", 0, 0, 0], ["Pd", "4i", 0.0971, 0, 0.4566], ["Pd", "4i", 0.1791, 0, 0.9165], ["Pd", "4i", 0.3567, 0, 0.8033], ["Pd", "4i", 0.4554, 0, 0.2663]], "relaxed_in": "r²SCAN", "starting_structure": "a calculated one from the Alexandria database"}, "ground_state": {"method": "r²SCAN", "program": "our DFT code", "energy_above_hull_meV_per_atom": 53, "magnetic_order": "ferrimagnetic"}, "run_times": {"this_property": ["Our DFT code, r²SCAN single point with Bader charges (11 atoms, 600 k-points, spin-polarised): 3.7 min on 16 vCPUs (Intel Xeon)."]}}